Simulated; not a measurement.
{"property": "core-level binding energies and their shifts (XPS)", "surface": "amorphous HfO₂ with 6.7 OH per nm²", "species": "EtCOOH (propionic acid), adsorbed whole. 1 of its O is bonded to 1 Hf of the surface. It donates 1 hydrogen bond.", "structure_from": "r²SCAN+rVV10 in our DFT code relaxed it, after a search with a learned potential. It's the lowest structure found in which the adsorbate stays whole, and its reactions, which may lead lower, weren't searched for. In that functional it lies at -1.50 eV from the clean slab and the free adsorbate.", "series": ["Core levels after adsorption of the carboxylic acids, RCOOH, on amorphous HfO₂ with 6.7 OH per nm², changing the group R", "Core levels after adsorption of ethyl compounds, EtX, on amorphous HfO₂ with 6.7 OH per nm², changing the head group X", "Core levels after adsorption of EtCOOH on hydroxylated amorphous oxides, changing the oxide"], "slab": "The slab was cut from a glass that the learned potential PET-MAD-S 1.6 quenched from the melt, and that r²SCAN+rVV10 relaxed to zero stress. Its lower part is held, and carries three split water molecules. That potential placed the water, and annealed the slab, and r²SCAN+rVV10 then chose among several forms. Here its cell has 65 O, 28 Hf, 20 H and 3 C in all, on 1.19 nm², which makes 0.84 of the added species per nm². This is one patch of 1.2 nm² of one glass, whose sites differ from each other and from other patches'.", "definition": "A binding energy is the energy that takes one electron out of that atom's core shell, with the other electrons relaxed and the nuclei held, as in the main line of an X-ray photoelectron spectrum (XPS). It counts from the clean face's vacuum level, with the substrate's own lines held where they are on the clean face, as spectra are aligned in practice. A measured spectrum counts from the sample's Fermi level, and so lies several eV lower, so it's the distances between the lines here, the substrate's included, that compare with one. A shift is this line less the other, so that a positive one is a higher binding energy. Its initial-state part is the change in the depth of the shell's Kohn–Sham level without a hole, and its final-state part is the rest, which is negative where the hole is better screened. Satellites, multiplets and vibrations are left out.", "method": "Plane-wave PAW DFT in VASP 6.6.1, in r²SCAN, HSE06 and PBEsol, all on that one structure, with a cutoff of 450 eV, real-space projectors, Gaussian smearing of 0.05 eV, the Γ point, and the Coulomb kernel cut off across the vacuum. The PAW files are O, Hf_sv_GW, H and C. Each energy is the difference of two self-consistent total energies, with and without the hole (ΔSCF). The hole is spherical and has no spin, and the rest of the core is frozen. The runs have no spin. The electron leaves the slab. Our own classical correction turns the thin slab, with a hole in every cell, into a thick solid with one hole. It treats the hole as a charge in a layered dielectric (after Komsa and Pasquarello, Phys. Rev. Lett. 110, 095505, 2013), whose permittivity is the slab's own answer to a field in r²SCAN. With a hole the bands' fillings are held, with few or no empty bands, so VASP's warnings of too few bands and of their order are expected. The energy is minimised until a step gains under 3 meV, or for at most 16 steps (twice, if those still gain over 30), in PBEsol from the ground state's orbitals, and then in each other functional from the last one's. That aims at the state which grows out of the ground state, though where the hole pulls an empty level down, electrons can drift into it. Charges are Bader's, from critic2, and count the hole's own. They're only a rough guide to a shift, since a hole makes its atom's basin swell, and the border between two atoms of one element moves easily. So a species' gain of Bader electrons overstates what the hole draws from the slab, most of all where its atom is bonded to the surface. A bond here is a distance within about 0.4 Å of the sum of two covalent radii.", "scale": "The calculation gives only differences, so each functional is made to match one measured line of each element, which no shift depends on: O 1s at 539.9 eV in H2O gas (as given by Ozaki et al., 2016); C 1s at 290.84 eV in CH4 gas (as given by Wang and Chong, 2025); Hf 4f7/2 at 14.2 eV from the Fermi level in hafnium (as given by the X-Ray Data Booklet), with HSE06 made to match r²SCAN on HfCl4 gas instead. ", "known_errors": "Our lab check was on OH, water and small molecules on oxides, half of them on TiO₂. r²SCAN missed 14 measured shifts between two lines of one element in one sample by 0.30 eV on average, or 11% of their mean size (HSE06 by 0.31 eV and PBEsol by 0.29 eV), and by 1.1 at most, and had the right sign in 14 of the 14 of 0.2 eV or more. It missed 4 distances between lines of unlike elements by 0.34 eV on average, or 0.16% (HSE06 by 0.26 eV and PBEsol by 0.53 eV), and by 0.5 at most. That met our own marks. It had no case like this one, with such a species on this sort of substrate, so these values' errors may be larger. A transition metal's own line in a compound is less sure: r²SCAN missed 6 measured shifts of Ti, Cr, Fe and Co between gases by 0.45 eV on average, or 18% (HSE06 by 0.30 eV). The scale of Hf is set in a metallic crystal, and carries over to other materials less well. On such scales r²SCAN's binding energies of gases were off from measurements by -0.1 to +0.1 eV for Sn, -1.2 to -0.3 eV for Ti, -1.1 to -0.3 eV for Cr, +0.3 to +0.4 eV for Fe and +0.2 to +0.9 eV for Co (at most 0.3%), and no other element was tested. A distance between such a line and another element's has that error too, and shifts between like compounds should be surer. On the molecules by which we chose the PAW files, r²SCAN's shifts differed on average from those of all-electron PySCF, whose whole core relaxes, by 0.03 eV for O (2%; 8 molecules; 0.05 eV in the final-state part alone), 0.05 eV for C (1%; 10 molecules; 0.03 eV in the final-state part alone) and 0.04 eV for Hf (2%; 3 molecules; 0.25 eV in the final-state part alone). In tests on a few insulators and semiconductors, a line moved by 0.03 eV on average and 0.16 at most with the holes twice as far apart, at the same coverage (21 holes, in PBEsol); by 0.03 eV on average and 0.10 at most with a thicker slab (9 holes, in PBEsol); by 0.01 eV on average and 0.08 at most with a finer k-mesh (15 holes, in PBEsol); by 0.03 eV on average and 0.13 at most with a cutoff of 600 eV and exact projectors (9 holes, in r²SCAN). Between our thin slabs of one compound, the distance of the substrate's own lines from each other varies by up to about 0.4 eV (0.7 in SrTiO₃). No shift of a surface species from a free molecule was checked against measurements, and such a one also has the error of the face's vacuum level. The lines are for this coverage, and include the field of the species in the other cells. In three PBEsol tests outside metals, a quarter of the coverage moved a line by 0.14 to 0.37 eV, or 14 to 27% of the species' change to the vacuum level. A line also depends on its structure: bonds 0.02 Å shorter moved one molecule's Hf 4f by 0.22 eV.", "substrate": {"about": "Its own lines are of a hole on one atom near the clean slab's middle, which is only 6 Å under its outermost atoms, moved by their initial-state shifts to the mean of that element's atoms there.", "binding_energy_eV": {"Hf 4f7/2": {"r²SCAN": 20.53, "HSE06": 20.5, "PBEsol": 20.19}, "O 1s": {"r²SCAN": 534.35, "HSE06": 534.35, "PBEsol": 534.51}}, "standard_deviation_of_those_atoms'_levels_in_r²SCAN_eV": {"Hf": 0.2, "O": 0.3}, "electronic_permittivity_in_the_slab's_middle_in_r²SCAN": 4.4, "change_of_the_vacuum_level_from_the_clean_face's_in_r²SCAN_eV": -0.17}, "lines": [{"line": "O 1s", "atom": "O1", "which_is": "O in EtCOOH, bonded to C, and to Hf of the surface", "atoms_like_it_with_itself": 1, "bond_lengths_ang": {"C": [1.23], "surface Hf": [2.34]}, "height_over_the_clean_face's_outermost_heavy_atom_ang": -1.4, "binding_energy_eV": {"r²SCAN": 537.32, "HSE06": 537.33, "PBEsol": 537.28}, "shifts": [{"from": "the substrate's own line", "eV": {"r²SCAN": 2.97, "HSE06": 2.98, "PBEsol": 2.76}, "initial-state_part_in_r²SCAN_eV": 1.77, "final-state_part_in_r²SCAN_eV": 1.2}, {"from": "free EtCOOH's O bonded to C", "eV": {"r²SCAN": -0.74, "HSE06": -0.73, "PBEsol": -0.85}, "initial-state_part_in_r²SCAN_eV": 0.85, "final-state_part_in_r²SCAN_eV": -1.59}], "in_r²SCAN": {"bader_charge_without_and_with_the_hole_e": [-1.25, -0.72], "species'_gain_of_bader_electrons_with_the_hole": 0.16, "correction_for_the_hole's_images_already_included_eV": 2.64}}, {"line": "C 1s", "atom": "C2", "which_is": "C in EtCOOH, bonded to 2 O and C", "atoms_like_it_with_itself": 1, "bond_lengths_ang": {"O": [1.23, 1.31], "C": [1.5]}, "height_over_the_clean_face's_outermost_heavy_atom_ang": -1.0, "doubt": "Its energy was slow to settle, probably as electrons drifted into a level that the hole pulls down. So every functional's value may include some or all of that transfer, and a measured line may be split, or lie higher. ", "binding_energy_eV": {"r²SCAN": 293.77, "HSE06": 294.2, "PBEsol": 293.59}, "shifts": [{"from": "free EtCOOH's C bonded to 2 O and C", "eV": {"r²SCAN": -1.2, "HSE06": -1.0, "PBEsol": -1.29}, "initial-state_part_in_r²SCAN_eV": 0.73, "final-state_part_in_r²SCAN_eV": -1.93}], "in_r²SCAN": {"bader_charge_without_and_with_the_hole_e": [1.62, 0.44], "species'_gain_of_bader_electrons_with_the_hole": 0.35, "correction_for_the_hole's_images_already_included_eV": 2.55}}, {"line": "O 1s", "atom": "O3", "which_is": "O in EtCOOH, bonded to H and C", "atoms_like_it_with_itself": 1, "bond_lengths_ang": {"H": [1.03], "C": [1.31]}, "hydrogen_bonds": ["donated to O, 1.57 Å from the H"], "height_over_the_clean_face's_outermost_heavy_atom_ang": -1.2, "binding_energy_eV": {"r²SCAN": 538.28, "HSE06": 538.3, "PBEsol": 538.18}, "shifts": [{"from": "the substrate's own line", "eV": {"r²SCAN": 3.93, "HSE06": 3.95, "PBEsol": 3.66}, "initial-state_part_in_r²SCAN_eV": 2.58, "final-state_part_in_r²SCAN_eV": 1.35}, {"from": "free EtCOOH's O bonded to H and C", "eV": {"r²SCAN": -1.73, "HSE06": -1.72, "PBEsol": -1.83}, "initial-state_part_in_r²SCAN_eV": 0.08, "final-state_part_in_r²SCAN_eV": -1.81}], "in_r²SCAN": {"bader_charge_without_and_with_the_hole_e": [-1.26, -0.75], "species'_gain_of_bader_electrons_with_the_hole": 0.17, "correction_for_the_hole's_images_already_included_eV": 2.62}}, {"line": "C 1s", "atom": "C4", "which_is": "C in EtCOOH, bonded to 2 H and 2 C", "atoms_like_it_with_itself": 1, "bond_lengths_ang": {"H": [1.09, 1.1], "C": [1.5, 1.52]}, "height_over_the_clean_face's_outermost_heavy_atom_ang": -0.3, "binding_energy_eV": {"r²SCAN": 290.56, "HSE06": 290.64, "PBEsol": 290.48}, "shifts": [{"from": "free EtCOOH's C bonded to 2 H and 2 C", "eV": {"r²SCAN": -0.87, "HSE06": -0.84, "PBEsol": -0.97}, "initial-state_part_in_r²SCAN_eV": 0.39, "final-state_part_in_r²SCAN_eV": -1.26}], "in_r²SCAN": {"bader_charge_without_and_with_the_hole_e": [0.06, -1.06], "species'_gain_of_bader_electrons_with_the_hole": 0.13, "correction_for_the_hole's_images_already_included_eV": 2.79}}, {"line": "C 1s", "atom": "C5", "which_is": "C in EtCOOH, bonded to 3 H and C", "atoms_like_it_with_itself": 1, "bond_lengths_ang": {"H": [1.09, 1.09, 1.09], "C": [1.52]}, "height_over_the_clean_face's_outermost_heavy_atom_ang": -0.1, "binding_energy_eV": {"r²SCAN": 290.18, "HSE06": 290.23, "PBEsol": 290.1}, "shifts": [{"from": "free EtCOOH's C bonded to 3 H and C", "eV": {"r²SCAN": -0.76, "HSE06": -0.73, "PBEsol": -0.85}, "initial-state_part_in_r²SCAN_eV": 0.49, "final-state_part_in_r²SCAN_eV": -1.25}], "in_r²SCAN": {"bader_charge_without_and_with_the_hole_e": [-0.03, -1.12], "species'_gain_of_bader_electrons_with_the_hole": 0.1, "correction_for_the_hole's_images_already_included_eV": 2.85}}, {"line": "Hf 4f7/2", "atom": "Hf6", "which_is": "surface Hf bonded to 6 O, and to O of the species", "atoms_like_it_with_itself": 1, "bond_lengths_ang": {"O": [2.01, 2.06, 2.1, 2.13, 2.21, 2.25], "species O": [2.34]}, "height_over_the_clean_face's_outermost_heavy_atom_ang": -3.2, "binding_energy_eV": {"r²SCAN": 20.91, "HSE06": 20.9, "PBEsol": 20.55}, "shifts": [{"from": "the substrate's own line", "eV": {"r²SCAN": 0.39, "HSE06": 0.41, "PBEsol": 0.36}, "initial-state_part_in_r²SCAN_eV": 0.29, "final-state_part_in_r²SCAN_eV": 0.1}], "in_r²SCAN": {"bader_charge_without_and_with_the_hole_e": [2.64, 2.79], "correction_for_the_hole's_images_already_included_eV": 2.38}}], "agreement_of_the_functionals": {"shifts_whose_sign_they_agree_on": 8, "shifts_whose_sign_they_disagree_on": 0, "their_mean_span": "0.17 eV, or 11% of the shifts' mean size"}, "clean_face's_top_atoms'_binding_energies_in_r²SCAN_eV": ["O bonded to H and 2 Hf, 2.6 Å deep: 535.39", "O bonded to H and 2 Hf, 1.3 Å deep: 536.52", "Hf bonded to 6 O, 3.3 Å deep: 20.79", "O bonded to H and Hf, 1.5 Å deep: 535.20", "Hf bonded to 7 O, 3.3 Å deep: 20.74", "O bonded to 3 Hf, 3.4 Å deep: 534.43", "O bonded to 4 Hf, 3.5 Å deep: 533.94", "O bonded to 4 Hf, 3.2 Å deep: 534.44"], "structure": {"about": "In Å, with z along the outward normal. The atoms with lines are numbered, and the rest of the species and the slab's nearest atoms follow.", "cell_ang": [[11.045, 0.0, 0.0], [-0.301, 10.819, 0.0], [0.0, 0.0, 24.0]], "atoms": ["O1 0.00 0.00 0.00", "C2 1.07 0.47 0.39", "O3 2.22 -0.12 0.19", "C4 1.17 1.78 1.11", "C5 -0.17 2.46 1.34", "Hf6 -0.51 -1.37 -1.83", "H -0.03 3.46 1.75", "H -0.72 2.55 0.40", "H -0.77 1.88 2.05", "H 1.82 2.42 0.49", "H 1.72 1.62 2.03", "H 2.07 -0.93 -0.42", "O 1.56 -1.81 -1.61", "O -1.43 -1.88 -3.54", "O 0.43 0.17 -2.84", "O -2.05 -1.74 -0.46", "H -2.51 1.37 0.98", "O -1.91 0.33 -2.04", "O -0.14 -3.55 -2.22", "H -6.69 2.56 0.59", "O 3.36 3.50 -1.26", "H -2.17 -2.68 -0.23", "H -2.87 3.61 1.96", "O 4.18 -0.31 -2.04", "O -2.53 3.77 -1.25", "Hf 2.35 -0.46 -3.13", "O -0.13 3.15 -2.26", "O -3.33 1.30 0.47", "Hf 1.80 3.62 -2.51", "O -6.03 2.02 0.15", "H -2.61 3.34 -2.18", "O -3.51 4.03 1.38", "Hf -3.53 -0.21 -1.03", "Hf -0.74 -3.62 -4.32", "Hf -1.00 5.17 -1.70", "Hf -0.95 1.59 -3.47"]}, "run_times": ["the ground state of a slab in VASP, in PBEsol and then r²SCAN and then HSE06, with its answer to a field (116 atoms): 2,355 s on 16 vCPUs (AMD EPYC).", "a core hole of a slab in VASP, in PBEsol and then r²SCAN and then HSE06, 6 runs (116 atoms): 1,358 to 2,034 s each on 16 vCPUs (AMD EPYC)."]}